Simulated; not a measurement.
{"formula": "CsSmCdSe3", "space_group": "Cmcm", "property": "the gap in a hybrid made for molecules, with unscreened exchange at long range", "method": {"name": "a long-range corrected hybrid, starting from the crystal as relaxed in r²SCAN+rVV10", "program": "dft", "settings": {"hybrid": "CAM-B3LYP"}, "run_in": "CAM-B3LYP", "as_run": ["The DFT code calculated the crystal as relaxed in r²SCAN+rVV10, with no atom moved, in CAM-B3LYP, which has 19% exact exchange at short range and 65% at long range, with parameters fitted to molecules."], "in_general": "CAM-B3LYP (Yanai et al., 2004) and LC-ωPBE (Vydrov and Scuseria, 2006) lack a crystal's screening. Spin–orbit coupling and zero-point motion are left out. Allowing for those, in our tests CAM-B3LYP's gaps were 1 to 3 eV too wide in semiconductors and main-group oxides, and LC-ωPBE's 4 to 5, reaching 5 and 7 with partly filled d shells. CAM-B3LYP was within about 1 eV in alkali halides and alkaline-earth fluorides. The DFT code gives the levels and the moments. Our own scripts find the band edges, taking levels between the k-mesh's points from a like hybrid of shorter range.", "caveats": ["The 4f electrons of Sm are held in the core, so these bands lack their levels, some of which may really lie inside a gap.", "Our PAW files hold the 4f electrons of Sm in the core, as those of a trivalent ion, so its 4f moments and levels are left out unless a method treats that shell by name."]}, "notes": ["The DFT code calculated the crystal as relaxed in r²SCAN+rVV10, with no atom moved, in CAM-B3LYP, which has 19% exact exchange at short range and 65% at long range, with parameters fitted to molecules.", "The 4f electrons of Sm are held in the core, so these bands lack their levels, some of which may really lie inside a gap."], "values": {"band_gap_by_CAM-B3LYP_in_eV": 5.62}, "structure": {"cell": {"a": 4.306, "b": 15.795, "c": 11.225}, "sites": [["Cs", "4c", 0, 0.2572, 0.25], ["Sm", "4a", 0, 0, 0], ["Cd", "4c", 0, 0.5419, 0.25], ["Se", "4c", 0, 0.9399, 0.25], ["Se", "8f", 0, 0.3771, 0.5483]], "relaxed_in": "r²SCAN+rVV10", "starting_structure": "a measured one from the Crystallography Open Database"}, "notes_on_the_results": {"notes": ["Band gap (CAM-B3LYP): 5.62 eV, direct, at Γ. r²SCAN+rVV10's own gap is 2.56 eV, and direct."]}, "run_times": {"this_calculation": ["CAM-B3LYP single point (12 atoms, 24 k-points): 79 s on 16 vCPUs (AMD EPYC).", "The DFT code, double-range-separated hybrid single point with band energies (12 atoms, 24 k-points, bands at 3 k-points): 99 s on 16 vCPUs (AMD EPYC).", "Together these used 47 vCPU-minutes."]}}